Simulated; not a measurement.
{"formula": "CaLa2Pd4Sb3", "space_group": "P-4m2", "property": "relaxed structure and formation energy", "method": {"name": "r²SCAN", "program": "dft", "known_error": "On compounds other than oxides and halides in our tests, it missed measured formation enthalpies by 0.06 eV per atom and volumes by 1.6% on average. Its competing phases and elements may have used any of our builds. Put on one zero, their energies agreed within 0.13 meV per atom in nine of ten, but about one magnetic run in fifty ended in another state."}, "notes": ["A learned potential took the relaxation's first steps, and DFT finished it. No distortion of lower symmetry was looked for, except any that an order of spins or orbitals brings, so the crystal may be unstable against one.", "The values with spin–orbit coupling rest on a further run, with no atom moved. All the others leave it out.", "The hull is built from a list of measured and predicted phases of these elements, in the same method. Most of those were relaxed by a learned potential and then loosely by DFT, which in a few left the potential's cell as it was.", "In our tests the cohesive energies of 22 transition metals missed by 0.4 eV per atom on average, and a compound carries its elements' errors in proportion.", "The states at the Fermi level are averaged over about 0.1 eV.", "A label such as Pd1 counts that element's sites, in the structure's order.", "Our list of phases has no other structure of this formula, so none was compared."], "structure": {"cell": {"a": 4.546, "c": 11.384}, "sites": [["Ca", "1a", 0, 0, 0], ["La", "2g", 0, 0.5, 0.2839], ["Pd", "1c", 0.5, 0.5, 0.5], ["Pd", "1d", 0, 0, 0.5], ["Pd", "2g", 0, 0.5, 0.8564], ["Sb", "1b", 0.5, 0.5, 0], ["Sb", "2g", 0, 0.5, 0.6292]], "relaxed_in": "r²SCAN", "before_relaxation": {"source": "a calculated one from the Alexandria database", "space_group": "P-4m2", "cell": {"a": 4.551, "c": 11.511}, "sites": [["Ca", "1a", 0, 0, 0], ["La", "2g", 0, 0.5, 0.2846], ["Pd", "1c", 0.5, 0.5, 0.5], ["Pd", "1d", 0, 0, 0.5], ["Pd", "2g", 0, 0.5, 0.8554], ["Sb", "1b", 0.5, 0.5, 0], ["Sb", "2g", 0, 0.5, 0.6298]]}}, "values": {"formation_energy_eV_per_atom": -1.005, "energy_above_hull_meV_per_atom": 91, "cohesive_energy_eV_per_atom": 4.4, "band_gap_eV": 0.0, "states_at_fermi_level_per_eV_per_atom": 0.33, "unenhanced_sommerfeld_coefficient_mJ_per_K2_per_mol_of_atoms": 0.78, "density_g_per_cm3": 7.83, "volume_Å3_per_atom": 23.53, "magnetic_order": "none", "formation_energy_with_spin_orbit_eV_per_atom": -1.001, "band_gap_with_spin_orbit_eV": 0.0, "states_at_fermi_level_with_spin_orbit_per_eV_per_atom": 0.33, "dimensions_of_bonding": 3, "is_polar": false, "nearest_neighbours_Å": {"Pd–Sb": 2.59, "Ca–Pd": 2.8, "La–Pd": 3.35}, "neighbours": {"Ca": "4 Pd at 2.80 Å, 4 Sb at 3.21 Å and 4 La at 3.95 Å [distorted cuboctahedron]", "La": "8 Pd (4 at 3.35 and 4 at 3.59 Å), 7 Sb (4 at 3.36, 1 at 3.93 and 2 at 3.95 Å) and 2 Ca at 3.95 Å", "Pd1 and Pd2": "4 Sb at 2.71 Å, 4 Pd at 3.21 Å and 4 La at 3.35 Å", "Pd3": "3 Sb (1 at 2.59 and 2 at 2.80 Å), 2 Ca at 2.80 Å and 4 La at 3.59 Å", "Sb1": "4 Pd at 2.80 Å, 4 Ca at 3.21 Å and 4 La at 3.95 Å [distorted cuboctahedron]", "Sb2": "5 Pd (1 at 2.59 and 4 at 2.71 Å) and 4 La at 3.36 Å [1 more La at 3.93 Å]"}, "lowest_mixture_of_other_formulas": [{"formula": "LaPdSb", "space_group": "P6_3/mmc", "share_of_atoms": 0.563, "formation_energy_eV_per_atom": -1.268, "structure_is_from": "the Materials Project"}, {"formula": "CaPdSb", "space_group": "Pnma", "share_of_atoms": 0.235, "formation_energy_eV_per_atom": -1.014, "structure_is_from": "the Materials Project"}, {"formula": "Ca2Pd9Sb3", "space_group": "Cmcm", "share_of_atoms": 0.151, "formation_energy_eV_per_atom": -0.666, "structure_is_by_analogy": true}, {"formula": "La8Pd24Sb", "space_group": "Pm-3m", "share_of_atoms": 0.051, "formation_energy_eV_per_atom": -0.854, "structure_is_by_analogy": true}], "energy_above_that_mixture_meV_per_atom": 91}, "notes_on_the_results": {"notes": ["The formation energy is relative to fcc Ca, double hcp La, fcc Pd (ferromagnetic in r²SCAN, unlike the real metal; the moments lower that metal by about 10 meV per Pd atom) and rhombohedral Sb.", "No lower state came from starting with parallel or opposed spins."]}, "run_times": {"relaxation_and_ground_state": ["The learned potential PET-MAD, first guess at the structure, which DFT may not use (10 atoms): 7 s on 4 vCPUs (AMD EPYC).", "r²SCAN single point, 9 runs: from 12 s (10 atoms, 128 k-points, light settings) to 67 s (20 atoms, 64 k-points, spin-polarised, light settings) on 4 vCPUs (Intel Xeon), summing to 5.0 min.", "r²SCAN single point, 2 runs (20 atoms, 64 k-points, spin-polarised, light settings): 25 to 28 s each on 16 vCPUs (Intel Xeon).", "r²SCAN relaxation (10 atoms, 192 k-points, 5 steps): 9 s on 16 vCPUs (Intel Xeon).", "r²SCAN single point with band energies (10 atoms, 196 k-points, bands at 93 k-points): 15 s on 16 vCPUs (Intel Xeon).", "r²SCAN single point with density of states (10 atoms, 147 k-points, 1,176-point k-mesh for the density of states): 19 s on 16 vCPUs (Intel Xeon).", "r²SCAN+SOC single point with density of states (10 atoms, 147 k-points, 1,176-point k-mesh for the density of states): 67 s on 16 vCPUs (Intel Xeon).", "Together these used 64 vCPU-minutes."]}}